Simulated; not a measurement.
{"formula": "C16H14OS", "space_group": "Pc", "property": "refractive index and optical absorption", "method": {"name": "r²SCAN+rVV10 by independent particles, moved to HSE06's gap, without excitons, local fields, phonons or spin–orbit coupling", "program": "dft", "known_error": "In our tests on three crystals of molecules or rare-gas atoms the refractive index was 6 to 9% too high, partly because their relaxed cells are denser than the measured ones."}, "notes": ["Local fields, which are strong in a molecule or a molecular ion, would lower the index most along its bonds, and can halve the birefringence, though they hardly changed a carbonate's.", "The onsets rest on HSE06's gap, which is too narrow in such crystals, and leave out excitons, which lower a real edge and so take back much of that error, or reverse it. In our two tests, that gap lay 0.3 and 0.4 eV above the measured edge of absorption.", "Coordinates of k are in the reciprocal axes of the conventional cell.", "The remaining notes are on the crystal's structure and ground state.", "In a crystal of molecules, the gap in r²SCAN+rVV10 was typically 35 to 45% narrower than by G₀W₀ in our tests."], "values": {"refractive_index_at_long_wavelengths": 1.84, "electronic_permittivity": 3.39, "refractive_index_at_589_nm": 1.9, "refractive_index_at_589_nm_by_polarisation": {"at 3° from c": 1.7, "along b": 1.88, "nearly perpendicular to the bc plane": 2.1}, "birefringence_at_long_wavelengths": 0.34, "birefringence_at_589_nm": 0.391, "abbe_number": 19, "onset_of_direct_absorption_at_1_per_μm_eV": 4.29, "onset_above_band_gap_eV": 0.02, "onset_of_direct_absorption_at_10_per_μm_eV": 4.33, "direct_absorption_at_589_nm_per_μm": 0, "efficiency_of_an_ideal_solar_cell_0.5_μm_thick_by_direct_absorption_percent": 0.0}, "structure": {"cell": {"a": 7.876, "b": 10.598, "c": 7.823, "beta": 111.31}, "sites": [["C", "2a", 0, 0.0202, 0], ["C", "2a", 0.05, 0.3766, 0.6066], ["C", "2a", 0.0631, 0.2544, 0.1853], ["C", "2a", 0.1766, 0.0665, 0.0853], ["C", "2a", 0.2107, 0.1827, 0.1805], ["C", "2a", 0.3399, 0.3294, 0.8329], ["C", "2a", 0.4011, 0.2131, 0.2578], ["C", "2a", 0.4672, 0.3316, 0.3667], ["C", "2a", 0.5043, 0.1231, 0.2184], ["C", "2a", 0.6705, 0.347, 0.4486], ["C", "2a", 0.7593, 0.4402, 0.386], ["C", "2a", 0.776, 0.2698, 0.5918], ["C", "2a", 0.8566, 0.0925, 0.0092], ["C", "2a", 0.8879, 0.2094, 0.0993], ["C", "2a", 0.9464, 0.4557, 0.4647], ["C", "2a", 0.9645, 0.2828, 0.6712], ["H", "2a", 0.0408, 0.2206, 0.7822], ["H", "2a", 0.0863, 0.3449, 0.2542], ["H", "2a", 0.3338, 0.2278, 0.8065], ["H", "2a", 0.2946, 0.3487, 0.9468], ["H", "2a", 0.4062, 0.4126, 0.2787], ["H", "2a", 0.4099, 0.3341, 0.4755], ["H", "2a", 0.4795, 0.3622, 0.8679], ["H", "2a", 0.6508, 0.1222, 0.2589], ["H", "2a", 0.6816, 0.5021, 0.2742], ["H", "2a", 0.7105, 0.1971, 0.644], ["H", "2a", 0.7178, 0.0586, 0.9448], ["H", "2a", 0.7738, 0.2656, 0.102], ["H", "2a", 0.9762, 0.0694, 0.4283], ["H", "2a", 1.0138, 0.4706, 0.9172], ["O", "2a", 0.2332, 0.3983, 0.6737], ["S", "2a", 0.3787, -0.001, 0.0897]], "relaxed_in": "r²SCAN+rVV10", "starting_structure": "a measured one from the Crystallography Open Database"}, "ground_state": {"method": "r²SCAN+rVV10", "program": "dft", "energy_above_hull_meV_per_atom": 166, "magnetic_order": "none"}, "notes_on_the_results": {"notes": ["Every transition is moved up by 0.72 eV, which makes the least direct gap 4.29 eV, as in HSE06. The band gap in HSE06 is 4.27 eV, and without phonons nothing is absorbed between the two.", "The transition across r²SCAN+rVV10's least direct gap, at the zone-boundary point k = (0.5, 0.5, 0), is weak: its Kane energy 2|p|²/m is 0.51 eV, as a mean over polarisations. That is summed over the 2 transitions within about 0.03 eV of the lowest. The first transition at that point whose mean Kane energy is 1 eV or more lies 0.23 eV higher. But absorption is strong just above that gap, so the transition across the least direct gap doesn't describe the edge.", "The polarisations' onsets lie close together: their spread, from where one reaches 1 per μm to where all do, is 0.08 eV.", "Up to 11 eV, the mean ε₂, smoothed by 0.1 eV, has 7 peaks, of which the lowest in energy and the most prominent are 3.2 at 4.5 eV, 5.6 at 5.1 eV, 4.8 at 5.6 eV and 1.8 at 8.0 eV.", "The remaining notes are on the crystal's structure and ground state.", "Its volume ends 7% smaller than in the measured structure from which it began. The calculation leaves out thermal and zero-point expansion."]}, "run_times": {"this_property": ["HSE06 single point with band energies (64 atoms, 12 k-points, bands at 8 k-points): 31 s on 32 vCPUs (Intel Xeon).", "r²SCAN+rVV10 single point with independent-particle optics (64 atoms, 32 k-points, 240 bands, k·p interpolation between the k-points): 63 s on 16 vCPUs (AMD EPYC).", "r²SCAN+rVV10 single point with independent-particle optics (64 atoms, 32 k-points, 1 k-point for the optics, 95 empty bands): 50 s on 16 vCPUs (AMD EPYC).", "Together these used 47 vCPU-minutes."]}}